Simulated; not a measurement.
{"formula": "PbGaO(BO3)", "space_group": "Pnma", "property": "orbital make-up of the electronic states", "method": {"name": "r²SCAN, with Löwdin's projections of the states", "program": "our DFT code", "known_error": "In our tests on 61 crystals, our DFT code and VASP agreed within 0.05 eV on a centre and 1 point on a share nine times in ten, but another choice of orbitals often changes a share by 10 to 60% of itself, and typically moves a centre by 0.1 eV, or by 0.3 for an early metal's d and 0.7 for a metal's p."}, "notes": ["Our DFT code projects the states on free atoms' orbitals, made orthogonal by Löwdin's method, and our own script averages over energy, so counts and shares are approximate.", "A shell's centre is the mean energy of the middle 80% of its filled states, over all its element's atoms, and its marks are the means around their 10% and 90% points. Its count includes its share of the bonds, so a formally empty shell has one too.", "What a shell has below the lowest energy that is counted, as in the 2s bands of N, O and F, is left out, so its count can be short.", "Energies are from the valence-band top, and states are counted down to −12 eV, or −17 for Pb 6s and Ga 4s. A shell may have gaps between its marks, so its centre is a mean and needn't be a level. Weight in a distant band can pull a mark far out, and the centre too.", "The shares of the highest filled and the lowest empty state are means over any states that are degenerate with them. Those within 0.3 eV can differ, since a flatter band nearby can outweigh that state.", "The rest of the states lies in shells that aren't named, such as most elements' outer s, or in no orbital, as between the atoms.", "These states are calculated without spin–orbit coupling, which would split Pb 6p.", "The remaining notes are on the crystal's structure and ground state.", "The gap in r²SCAN is typically 20 to 30% too narrow, by our tests.", "With spin–orbit coupling a gap in r²SCAN is usually too narrow, so it needn't be nearer the real one than the gap without."], "structure": {"cell": {"a": 7.093, "b": 5.902, "c": 8.223}, "sites": [["Pb", "4c", 0.0692, 0.25, 0.3599], ["Ga", "4a", 0, 0, 0], ["B", "4c", 0.2761, 0.25, 0.7634], ["O", "4c", 0.1748, 0.25, 0.9063], ["O", "4c", 0.4004, 0.25, 0.3845], ["O", "8d", 0.1716, 0.5474, 0.1924]], "relaxed_in": "r²SCAN", "starting_structure": "a measured one from the Crystallography Open Database"}, "values": {"filled_shells": {"Pb 6s": {"electrons_per_atom": 1.7, "centre_eV": -5.33, "lower_mark_eV": -7.7, "upper_mark_eV": -0.5}, "Pb 6p": {"electrons_per_atom": 1.0, "centre_eV": -2.55, "lower_mark_eV": -5.4, "upper_mark_eV": -0.5}, "Ga 4s": {"electrons_per_atom": 0.5, "centre_eV": -6.13, "lower_mark_eV": -7.5, "upper_mark_eV": -3.0}, "Ga 4p": {"electrons_per_atom": 0.8, "centre_eV": -4.31, "lower_mark_eV": -7.0, "upper_mark_eV": -1.7}, "B 2p": {"electrons_per_atom": 1.1, "centre_eV": -4.54, "lower_mark_eV": -6.6, "upper_mark_eV": -2.8}, "O 2p": {"electrons_per_atom": 4.9, "centre_eV": -2.9, "lower_mark_eV": -6.5, "upper_mark_eV": -0.8}}, "shares_within_0.3_eV_of_the_valence_band_top_percent": {"O 2p": 63, "Pb 6s": 22, "Pb 6p": 12, "the rest": 2}, "shares_within_0.3_eV_of_the_conduction_band_bottom_percent": {"Pb 6p": 72, "O 2p": 11, "Pb 6s": 3, "Ga 4p": 1, "B 2p": 1, "Ga 4s": 1, "the rest": 11}, "shares_of_the_highest_filled_state_percent": {"O 2p": 63, "Pb 6s": 25, "Pb 6p": 10, "the rest": 2}, "shares_of_the_lowest_empty_state_percent": {"Pb 6p": 72, "O 2p": 9, "Pb 6s": 4, "Ga 4p": 2, "B 2p": 1, "Ga 4s": 1, "the rest": 12}}, "ground_state": {"method": "r²SCAN", "program": "our DFT code", "energy_above_hull_meV_per_atom": 0, "magnetic_order": "none"}, "run_times": {"this_property": ["Our DFT code, r²SCAN single point with density of states (28 atoms, 60 k-points, 560-point k-mesh for the density of states): 40 s on 16 vCPUs (AMD EPYC)."]}}